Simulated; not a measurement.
{"formula": "Na4Ga3Ge3O12Cl", "space_group": "P-43n", "property": "refractive index and optical absorption", "method": {"name": "r²SCAN by independent particles, moved to HSE06's gap, without excitons, local fields, phonons or spin–orbit coupling", "program": "dft", "known_error": "In our tests on 54 crystals with direct gaps over 1.2 eV, it missed the refractive index measured below the gap by 3% on average, while Abbe numbers were about a quarter too high, and absorption near the edge was often only half the measured."}, "notes": ["The remaining notes are on the crystal's structure and ground state.", "The gap in r²SCAN is typically 20 to 30% too narrow, by our tests."], "values": {"refractive_index_at_long_wavelengths": 1.56, "electronic_permittivity": 2.44, "refractive_index_at_589_nm": 1.58, "abbe_number": 47, "onset_of_direct_absorption_at_1_per_μm_eV": 5.69, "onset_above_band_gap_eV": 0.23, "onset_of_direct_absorption_at_10_per_μm_eV": 6.04, "direct_absorption_at_589_nm_per_μm": 0, "efficiency_of_an_ideal_solar_cell_0.5_μm_thick_by_direct_absorption_percent": 0.0}, "structure": {"cell": {"a": 9.115}, "sites": [["Na", "8e", 0.1694, 0.1694, 0.1694], ["Ga", "6c", 0.25, 0.5, 0], ["Ge", "6d", 0.25, 0, 0.5], ["O", "24i", 0.0826, 0.3618, 0.6454], ["Cl", "2a", 0, 0, 0]], "relaxed_in": "r²SCAN", "starting_structure": "a calculated one from the Materials Cloud three-dimensional crystals database, as copied in the data set Massive Atomic Diversity"}, "ground_state": {"method": "r²SCAN", "program": "dft", "energy_above_hull_meV_per_atom": 0, "magnetic_order": "none"}, "notes_on_the_results": {"notes": ["Every transition is moved up by 1.19 eV, which makes the least direct gap 5.46 eV, as in HSE06. That is also its band gap.", "The transition across r²SCAN's least direct gap, at Γ, is forbidden or nearly so: its Kane energy 2|p|²/m is under 0.01 eV. The first transition at that point whose mean Kane energy is 1 eV or more lies 0.23 eV higher.", "Up to 12 eV, the mean ε₂, smoothed by 0.1 eV, has peaks of 1.3 at 7.0 eV, 1.3 at 7.6 eV, 1.9 at 9.2 eV and 2.2 at 11.2 eV.", "The onsets share the error of HSE06's gap. In our tests on crystals other than halides to which it gave 4 to 6 eV, HSE06 missed 14 measured band gaps by 0.4 eV on average, nearly always too narrow, and 28 edges of absorption by as much, either way."]}, "run_times": {"this_property": ["HSE06 single point (46 atoms, 2×2×2 k-mesh): 28 s on 16 vCPUs (AMD EPYC).", "r²SCAN single point with independent-particle optics (46 atoms, 3×3×3 k-mesh, 349 bands, k·p interpolation between the k-points): 2.1 min on 4 vCPUs (AMD EPYC).", "r²SCAN single point with independent-particle optics (46 atoms, 3×3×3 k-mesh, 1 k-point for the optics, 85 empty bands): 64 s on 4 vCPUs (AMD EPYC).", "Together these used 20 vCPU-minutes."]}}